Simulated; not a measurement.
{"formula": "YCu2GaAl", "space_group": "Imm2", "property": "orbital make-up of the electronic states", "method": {"name": "r²SCAN, with Löwdin's projections of the states", "program": "our DFT code", "known_error": "In our tests on 61 crystals, our DFT code and VASP agreed within 0.05 eV on a centre and 1 point on a share nine times in ten, but another choice of orbitals often changes a share by 10 to 60% of itself, and typically moves a centre by 0.1 eV, or by 0.3 for an early metal's d and 0.7 for a metal's p."}, "notes": ["Our DFT code projects the states on free atoms' orbitals, made orthogonal by Löwdin's method, and our own script averages over energy, so counts and shares are approximate.", "A shell's centre is the mean energy of the middle 80% of its filled states, over all its element's atoms, and its marks are the means around their 10% and 90% points. Its count includes its share of the bonds, so a formally empty shell has one too.", "Energies are from the Fermi level, and states are counted down to −12 eV, or −17 for Y 4d, Ga 4s, Ga 4p and Al 3p. A shell may have gaps between its marks, so its centre is a mean and needn't be a level. Weight in a distant band can pull a mark far out, and the centre too.", "Densities of states are of both spins, and are converged to about 5%, except beside narrow peaks and in dips. Those at the Fermi level are averaged over about 0.1 eV, so beside a steep edge they take in its tail.", "The rest of the states lies in shells that aren't named, such as most elements' outer s, or in no orbital, as between the atoms. Most metals' empty p shells aren't projected on, so their neighbours' counts and shares take in part of that weight.", "The d shell of Y is wide enough to take in part of the neighbours' states, so its weight in the filled states and at the Fermi level can be too high."], "values": {"filled_shells": {"Y 4d": {"electrons_per_atom": 2.1, "centre_eV": -2.2, "lower_mark_eV": -6.2, "upper_mark_eV": -0.2}, "Cu 3d": {"electrons_per_atom": 9.7, "centre_eV": -3.22, "lower_mark_eV": -4.0, "upper_mark_eV": -2.2}, "Ga 4s": {"electrons_per_atom": 1.1, "centre_eV": -6.84, "lower_mark_eV": -9.0, "upper_mark_eV": -2.3}, "Ga 4p": {"electrons_per_atom": 2.6, "centre_eV": -2.76, "lower_mark_eV": -6.2, "upper_mark_eV": -0.4}, "Al 3p": {"electrons_per_atom": 2.5, "centre_eV": -3.11, "lower_mark_eV": -7.1, "upper_mark_eV": -0.5}}, "states_at_the_fermi_level_per_eV_per_atom": 0.48, "mean_states_per_eV_per_atom_in_ranges_from_the_fermi_level": {"−1.5 to 0 eV": 0.52, "−0.3 to 0 eV": 0.53, "0 to 0.3 eV": 0.44, "0 to 1.5 eV": 0.32}, "shares_at_the_fermi_level_percent": {"Y 4d": 36, "Ga 4p": 21, "Al 3p": 17, "Cu 3d": 11, "Ga 4s": 1, "the rest": 14}, "states_at_the_fermi_level_per_eV_per_atom_of_its_element": {"Y 4d": 0.88, "Cu 3d": 0.14, "Ga 4s": 0.03, "Ga 4p": 0.5, "Al 3p": 0.41}}, "structure": {"cell": {"a": 3.979, "b": 4.047, "c": 10.56}, "sites": [["Y", "2a", 0, 0, 0], ["Cu", "2a", 0, 0, 0.3869], ["Cu", "2b", 0, 0.5, 0.2511], ["Ga", "2a", 0, 0, 0.6108], ["Al", "2b", 0, 0.5, 0.7568]], "relaxed_in": "r²SCAN", "starting_structure": "a calculated one from the Alexandria database"}, "ground_state": {"method": "r²SCAN", "program": "our DFT code", "energy_above_hull_meV_per_atom": 74, "magnetic_order": "none"}, "notes_on_the_results": {"notes": ["Within 1.5 eV of the Fermi level the density of states, per eV and atom and averaged over about 0.1 eV, is highest (0.62) at −0.70 eV. Within 1.5 eV of the Fermi level it is lowest (0.19) at +1.25 eV."]}, "run_times": {"this_property": ["Our DFT code, r²SCAN single point with density of states (5 atoms, 10×10×10 k-mesh, 18×18×18 k-mesh for the density of states): 49 s on 16 vCPUs (Intel Xeon)."]}}